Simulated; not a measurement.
{"step": "MoO2(acac)2* + H* → MoO2(acac)* + Hacac*", "covered_by": "H*, 16 in the cell, or 9.1 a nm²", "abbreviations": {"Hacac": "acetylacetone (enol), C5H8O2", "acac": "acetylacetonate, C5H7O2"}, "face": "Mo(110)", "about": "Part of a network of reactions for the thermal atomic layer deposition of Mo on itself. The slab was cut from the crystal at rev-vdW-DF2's lattice (a = 3.149 Å), and is 6.7 Å thick, with its lowest 50% of atoms held. In rev-vdW-DF2's tests of this slab with Cl, CO and an adatom, a finer k-mesh than the energies' moved an energy of adsorption by up to 0.03 eV (1.5%), a wider cell (where the site was the same) by 0.02 eV (0.8%), and more held layers by 0.02 eV (0.9%), where the percentages are of those energies' mean size. ", "method": "Plane-wave PAW DFT in our DFT code. rev-vdW-DF2 made the structures and vibrations, from starts that learned potentials proposed, and r²SCAN+rVV10, optB88-vdW and RPBE are single points on those structures. optB88-vdW is close kin to rev-vdW-DF2, so their agreement shows little. RPBE has no dispersion, so it binds large fragments too weakly, to the slab and to each other. A star marks what is adsorbed. Energies are electronic, with no zero-point energy unless they say so. PET-MAD ran with D3 dispersion. The slab is Mo100, with its lowest 50 atoms held, in a cell of 1.75 nm² by 27.5 Å, with a dipole correction. Its k-mesh is 2×2 shifted for structures and 3×3 for energies, which are extrapolated from a Gaussian smearing of 0.2 eV. Each energy had a search for lower electronic states. rev-vdW-DF2's also tested for a magnet, and the other methods have spin only where it found one. In a bond or a structure the slab's atoms are marked (s) and the layer's (l), and z is from the slab's highest atom under the layer alone. Atoms count as bonded within 1.22 times the sum of their covalent radii plus 0.1 Å, and hollows of different stacking aren't told apart. Wavenumbers are with the slab held still, so by the reduced mass the stretch of a bond to one of its atoms is too low, by up to about half where that atom is much the lighter. The layer is held still too, so the stretch of a heavy atom's bond to one of its light atoms can be several times too low. The layer's copies are spectators, and whatever the equation names is added to them. Every structure has that same count, which stay whole on the slab but are arranged anew, and its energy is taken against the layer alone, as its own search arranged it, which needn't be the lowest way. What is added can squeeze the spectators into the rest of a small cell, which can cost more than on a wide face at this coverage. Only a metal atom that is added, bare or in a complex, may bond to spectators, and not if one of its ligands is their like. Any other bond to one counts as another species, and so as another step. Whether such a layer would form, or last at a process's temperature, isn't tested here. Each reactant and product is at its lowest found, in a cell of its own with the whole layer. But MoO2(acac)2* was sought by landing the free molecule, so a lower form may lie behind a barrier. A path may pass through such a form, and the values still count from the given one.", "the_layer_alone_in_rev-vdW-DF2": {"copies_by_their_bonds": {"H to 3 Mo": 16}}, "search": "The learned potential PET-MAD began 64 scans, tried tops in 96 further arrangements of the spectators, and refined the lowest. DFT tried 2 of its lowest paths, and a lower one may exist. Moves between sites, of the spectators too, are taken to be faster than the step.", "known_errors": ["Against 15 barriers of small molecules on Ru, Rh, Ir and NiAl, derived from measurements (three are those of functionals that match molecular beams, one of them RPBE), the mean absolute error was 0.41 eV (46% of the mean size) in rev-vdW-DF2, 0.50 (55%) in r²SCAN+rVV10, 0.35 (39%) in optB88-vdW and 0.16 (18%) in RPBE. On average rev-vdW-DF2 put the 7 from the gas 0.56 eV (77%) too low, the 5 splittings on the surface 0.29 eV (31%) too low and the 3 recombinations 0.28 eV (22%) too high. In rev-vdW-DF2, 29 differences between them of over 0.2 eV (0.87 on average) were 58% off, and 86% had the right sign. So rev-vdW-DF2 missed our pass mark (0.2 eV and 25%, with differences under 50% off and 85% right in sign). RPBE met it. Trends between faces are barely tested. No measured case had a halogen, a precursor or a large ligand, or was on Mo or a silicide.", "In all 26 whole reactions that were checked against tabulated enthalpies (of metal halides, carbonyls and RuO₄), all four methods put the way from the gaseous precursor to the film too far uphill, by a mean 1.6 to 1.9 eV a molecule (47% to 57% of the mean size). Their spread doesn't show this error, and how it's shared among the steps is unknown.", "That check is of clean faces. Among spectators only two values were checked, water's binding among O on Ru and CO's barrier to burning among O on Rh (with 0.44 of a layer, against the measured 0.5), and the mean absolute error was 0.18 eV (20% of the mean size) in rev-vdW-DF2, 0.33 (37%) in r²SCAN+rVV10, 0.18 (21%) in optB88-vdW and 0.27 (30%) in RPBE. These are too few for a pass.", "A lower arrangement may exist. A fragment that is no step's reactant has seldom had such a start.", "Of 161 random states and tops on covered faces, a search twice as long from another seed found one lower by over 0.1 eV for 29 (18%), by 1.12 eV at most, and only a higher one for 25. It found one for 1 of the 2 that had none.", "In 14 random cases with no spin in the narrower cells, VASP's r²SCAN+rVV10 gave the saddles' heights over their two ends within 0.008 eV of this program's on average (1.0% of their mean size), and 0.04 eV at worst."], "outcome": "The top is a saddle that was converged on DFT's forces, with a negative curvature along its mode. DFT relaxations from its two sides gave the structures before and after it. Those could stop at 0.05 eV/Å, so either may be a shelf and no true minimum. It's the highest point of a path of several stages, not all of which DFT followed. The reactants are still whole on both sides of this saddle, so it only changes how they're bound. ", "top_above_the_reactants_eV": {"covered": {"rev-vdW-DF2": 2.18, "r²SCAN+rVV10": 2.3, "optB88-vdW": 2.25, "RPBE": 2.41, "range": "0.23 eV, 10% of their mean size (0.12 eV without RPBE)"}, "clean": {"r²SCAN+rVV10": 1.86, "optB88-vdW": 1.8, "RPBE": 1.97}}, "rates": {"about": "By transition-state theory, at kT/h over the highest in free energy of the top and the two sides, with no tunnelling, diffusion or count of equivalent paths. Where two fragments meet, a constant is per site, and is to be multiplied by both coverages. The adsorbate's atoms vibrate harmonically on a rigid slab, with imaginary modes and those under 50 cm⁻¹ raised to that, which understates the entropy of what is loosely bound. They leave out the layer's own vibrations and the entropy of its arrangements. The products apart have no energy here, so no rise to them is counted.", "°C": [200, 300, 400], "forward": {"rev-vdW-DF2_zero_point_change_to_the_top_eV": 0.01, "rev-vdW-DF2_prefactor_over_the_top_at_300_°C_per_s": "1.7e+12", "log10_rate_constant_per_s": {"rev-vdW-DF2": [-11.1, -7.0, -4.2], "r²SCAN+rVV10": [-12.4, -8.1, -5.1], "optB88-vdW": [-11.9, -7.7, -4.7], "RPBE": [-13.6, -9.1, -5.9], "range": [2.5, 2.1, 1.7], "range_without_RPBE": [1.3, 1.1, 0.9]}}}, "in_rev-vdW-DF2": {"apart": {"MoO2(acac)2*": "Mo to 4 Mo; C to 1 Mo (×2); O to 1 Mo; O to 3 Mo (×2)", "H*": "H to 3 Mo"}, "along_the_path": {"before": {"eV_against_the_top_on_the_structures_mesh": -0.1, "parting_Mo1–O7_Å": 2.29, "forming_O15–H32_Å": 2.53, "bonded": "Mo to 3 Mo; C to 1 Mo (×2); O to 2 Mo (×2); C to 2 Mo; O to 3 Mo (×2); H to 4 Mo"}, "top": {"eV_against_the_top_on_the_structures_mesh": 0.0, "parting_Mo1–O7_Å": 2.27, "forming_O15–H32_Å": 2.62, "bonded": "Mo to 3 Mo; C to 1 Mo (×2); O to 2 Mo (×2); C to 2 Mo; O to 3 Mo (×2); H to 4 Mo"}, "after": {"eV_against_the_top_on_the_structures_mesh": -0.25, "parting_Mo1–O7_Å": 2.37, "forming_O15–H32_Å": 2.75, "bonded": "Mo to 3 Mo; C to 1 Mo (×2); O to 2 Mo; C to 2 Mo; O to 3 Mo (×3); H to 4 Mo"}}, "at_the_top": {"bonds_to_the_slab_Å": {"Mo1–Mo(s)": [2.44, 2.73, 3.02], "C6–Mo(s)": [2.23], "O7–Mo(s)": [2.18, 2.18], "C8–Mo(s)": [2.44, 2.59], "C10–Mo(s)": [2.28], "O15–Mo(s)": [2.13, 2.26], "O30–Mo(s)": [2.06, 2.1, 2.25], "O31–Mo(s)": [2.04, 2.11, 2.11], "H32–Mo(s)": [1.83, 1.83, 1.84, 1.86]}, "own_bonds_Å": {"C2–C6": 1.51, "Mo1–O7": 2.27, "C6–O7": 1.43, "C6–C8": 1.46, "C8–C10": 1.44, "C10–C11": 1.5, "C10–O15": 1.4, "C16–C20": 1.5, "Mo1–O21": 2.04, "C20–O21": 1.29, "C20–C22": 1.4, "C22–C24": 1.4, "C24–C25": 1.5, "Mo1–O29": 2.06, "C24–O29": 1.29, "Mo1–O30": 2.14, "Mo1–O31": 2.24}, "bader_charge_e": -3.36, "bader_charges_e": {"Mo1": 1.5, "C2": 0.04, "C6": 0.24, "O7": -1.09, "C8": -0.21, "C10": 0.35, "C11": 0.04, "O15": -1.08, "C16": 0.02, "C20": 0.71, "O21": -1.12, "C22": -0.04, "C24": 0.73, "C25": 0.02, "O29": -1.12, "O30": -1.08, "O31": -1.07}, "work_function_eV": {"the_layer_alone": 4.84, "with_it": 3.86}, "wavenumbers_cm-1": "73i 18 41 49 91 95 101 114 135 151 155 165 171 182 197 212 230 237 240 252 260 268 280 308 316 352 374 388 400 404 411 430 435 447 464 498 510 528 559 565 630 652 656 774 789 793 861 916 925 931 980 999 1005 1007 1011 1012 1016 1019 1043 1126 1171 1183 1220 1263 1336 1346 1347 1348 1349 1383 1409 1410 1415 1417 1418 1430 1430 1432 1466 1486 1502 1508 2902 2912 2933 2943 2983 2987 2993 3001 3023 3029 3049 3050 3055 3109", "to_the_nearest_spectators_Å": ["H4–H(l) 2.19", "H13–H(l) 2.30", "C10–H(l) 2.42"], "structure_Å": "Mo1 0.00 0.00 2.07; C2 -2.19 -3.54 3.27; H3 -1.75 -3.08 4.18; H4 -3.17 -3.06 3.08; H5 -2.36 -4.60 3.47; C6 -1.26 -3.36 2.10; O7 -1.07 -1.98 1.77; C8 0.00 -4.10 2.16; H9 -0.05 -5.05 2.71; C10 1.33 -3.53 2.14; C11 2.31 -3.92 3.21; H12 2.25 -4.99 3.42; H13 3.35 -3.69 2.90; H14 2.09 -3.36 4.13; O15 1.49 -2.23 1.66; C16 3.41 1.05 4.49; H17 3.74 0.04 4.79; H18 3.60 1.76 5.29; H19 4.01 1.32 3.60; C20 1.96 1.01 4.09; O21 1.67 0.08 3.24; C22 1.04 1.92 4.62; H23 1.41 2.66 5.32; C24 -0.35 1.88 4.38; C25 -1.27 2.85 5.07; H26 -1.75 3.49 4.31; H27 -0.75 3.48 5.80; H28 -2.08 2.29 5.57; O29 -0.93 1.05 3.58; O30 0.79 1.87 1.38; O31 -2.08 0.13 1.27; H32 1.64 -0.77 -0.50; Mo(s) 0.21 -1.79 0.02; Mo(s) -0.68 0.98 -0.06; Mo(s) 2.05 0.93 0.05; Mo(s) -1.53 -4.27 0.08; Mo(s) -2.43 -1.61 0.11; Mo(s) 1.18 -4.39 0.04; Mo(s) 3.04 -1.81 0.08; Mo(s) 1.12 3.46 0.05; Mo(s) -3.42 0.95 -0.05; Mo(s) 1.10 -0.36 -2.23; H(l) -3.94 -2.61 1.09; H(l) 4.35 -2.67 1.10; H(l) 2.54 -5.29 1.00"}}, "notes": ["Some of the clean face's values are from a cell of another width."], "doubts": ["Some of these results are doubtful; see the notes after them."], "notes_on_the_results": {"doubts": ["In rev-vdW-DF2 1 of 4 starts of MoO2(acac)2* on the clean face didn't stay as they were. The lowest of those became MoO(acac)2* + O*, 0.04 eV below the given state, which may be short-lived.", "On the clean face, past the top the new bond has formed, but the products are still joined. DFT didn't follow the rest of the way, so the barrier may be too low."]}, "run_times": ["a search for a fragment's layers with the learned potential PET-MAD (142 atoms): 2,122 s on 16 vCPUs (AMD EPYC).", "anneals by molecular dynamics, and relaxations with a learned potential, and not DFT (116 atoms): 119 s on one shared H100.", "relaxations with a learned potential, and not DFT (116 atoms): 2 s on one shared H100.", "rev-vdW-DF2 relaxation of a slab in our DFT code, 4 runs (116 atoms): 77 to 88 s each on 16 vCPUs (AMD EPYC).", "rev-vdW-DF2 single point on a slab in our DFT code, with a search for lower electronic states, 2 runs (116 atoms): 53 to 385 s each on 16 vCPUs (AMD EPYC).", "a search for a fragment's poses with the learned potential PET-MAD (131 atoms): 2,301 s on 16 vCPUs (AMD EPYC).", "a search for a step's saddles with the learned potential PET-MAD, 2 runs (132 to 148 atoms): 3,045 to 7,987 s each on 16 vCPUs (AMD EPYC).", "a search for a fragment's poses among spectators with the learned potential PET-MAD (147 atoms): 2,275 s on 16 vCPUs (Intel Xeon).", "rev-vdW-DF2 search for a saddle and its ends in our DFT code, with the learned potential PET-MAD choosing the steps (148 atoms): 16,441 s on 16 vCPUs (AMD EPYC).", "a run of our DFT code that needed more memory, 2 runs (116 to 148 atoms): 600 to 1,069 s each on 16 vCPUs (AMD EPYC, Intel Xeon).", "rev-vdW-DF2 single point on a slab in our DFT code, with a search for lower electronic states, 2 runs (116 to 148 atoms): 285 to 1,431 s each on 32 vCPUs (AMD EPYC, Intel Xeon).", "r²SCAN+rVV10 single point on a slab in our DFT code, with a search for lower electronic states, 2 runs (116 to 148 atoms): 352 to 451 s each on 16 vCPUs (AMD EPYC).", "optB88-vdW single point on a slab in our DFT code, with a search for lower electronic states, 2 runs (116 to 148 atoms): 93 to 163 s each on 16 vCPUs (AMD EPYC).", "RPBE single point on a slab in our DFT code, with a search for lower electronic states, 2 runs (116 to 148 atoms): 80 to 146 s each on 16 vCPUs (AMD EPYC).", "rev-vdW-DF2 force constants of an adsorbate by finite differences in our DFT code, 6 runs (148 atoms): 1,245 to 3,623 s each on 16 vCPUs (AMD EPYC, Intel Xeon)."]}